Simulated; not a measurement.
{"formula": "SrY3In4", "space_group": "P4/mmm", "property": "plasma frequency and Fermi velocity", "method": {"name": "r²SCAN", "program": "The DFT code and BoltzTraP2 26.3.1", "known_error": "In our tests on 28 metals, its plasma frequencies missed the measured ones by 13% in the median and were mostly too high, most of all in the magnets Fe and FeSn, at 1.7 and 2.6 times the measured."}, "notes": ["BoltzTraP2 interpolated the bands from 11034 irreducible k-points. The sums over the Fermi surface are at 300 K, without spin–orbit coupling. The plasma frequency is Drude's, unscreened. All electrons are taken to have one mean free path λ, which isn't calculated. Correlations that make electrons heavier are left out."], "structure": {"cell": {"a": 5.398, "c": 7.654}, "sites": [["Sr", "1a", 0, 0, 0], ["Y", "1b", 0, 0, 0.5], ["Y", "1c", 0.5, 0.5, 0], ["Y", "1d", 0.5, 0.5, 0.5], ["In", "4i", 0, 0.5, 0.2607]], "relaxed_in": "r²SCAN", "starting_structure": "a calculated one from the Alexandria database"}, "values": {"plasma_frequency_eV": 3.82, "rms_fermi_velocity_1e5_m_per_s": 5.43, "resistivity_times_mean_free_path_1e-16_ohm_m2": 20.4, "lowest_plasma_frequency_eV": 3.73, "highest_plasma_frequency_eV": 3.99, "resistivity_times_mean_free_path_along_best_axis_1e-16_ohm_m2": 19.5, "resistivity_times_mean_free_path_along_worst_axis_1e-16_ohm_m2": 20.9}, "ground_state": {"method": "r²SCAN", "program": "dft", "energy_above_hull_meV_per_atom": 48, "magnetic_order": "none"}, "notes_on_the_results": {"notes": ["The plasma frequency is 3.73 eV in the ab plane and 3.99 along c, with a root mean square of 3.82. On their own k-mesh, these sums have 0.53 states per eV and atom at the Fermi level.", "The resistivity times λ is 20.9 × 10⁻¹⁶ Ω m² in the ab plane and 19.5 along c, with a harmonic mean of 20.4."]}, "run_times": {"this_property": ["r²SCAN single point with band energies, 2 runs (8 atoms, 192 k-points): 14 s (bands at 48 k-points) and 15 s (bands at 100 k-points) on 4 vCPUs (AMD EPYC).", "r²SCAN single point with band energies, 16 runs (8 atoms, 192 k-points): from 8 s (bands at 245 k-points) to 46 s (bands at 2,030 k-points) on 16 vCPUs (AMD EPYC), summing to 6.3 min.", "BoltzTraP2, band interpolation and Boltzmann transport, 5 runs (8 atoms): from 5 s (6 bands, 48 irreducible k-points) to 20 s (7 bands, 1,521 irreducible k-points) on 4 vCPUs (Intel Xeon), summing to 44 s.", "BoltzTraP2, band interpolation and Boltzmann transport, 2 runs (8 atoms, 7 bands): 83 s (4,059 irreducible k-points) and 11 min (11,034 irreducible k-points) on 32 vCPUs.", "Together these used 8.3 vCPU-hours."]}}